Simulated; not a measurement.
{"material": "TiRe on ZnTe(110)", "family": "metallic compounds on III–V and II–VI semiconductors", "design": {"semiconductor": "ZnTe", "face": "(110)", "contact": "TiRe"}, "name": "TiRe on ZnTe(110)", "semiconductor": "ZnTe", "semiconductor_face": "(110)", "contact": "TiRe", "contact_structure": "relaxed from COD 1523516", "contact_space_group": "Pm-3m", "spin": "none, so any magnetic order is left out", "terminating_element": null, "segregated_element": null, "method": "Periodic cells of alternating semiconductor and contact, each with two interfaces and its own orientation of the contact, which takes the strain. The learned potential PET-MAD chose each cell's endings and arrangement. Our DFT code then relaxed all but the semiconductor's middle in r²SCAN (PAW, 480 eV). A barrier joins r²SCAN's Fermi level to the bulk's HSE06 band edges through the electrostatic potential in that middle, with spin–orbit coupling in the valence edge. It and the interface energy are means of the cell's two interfaces. The interface energy is against the bulk semiconductor and the strained contact, whose strain energy is the learned potential's, at the chemical potentials given, and against the pure element for any added atoms. A relaxation has settled once its forces are under 0.12 eV/Å and the next step promises under 0.03 eV, or once they are under 0.35 eV/Å and two steps have gained under 0.03 eV.", "check_against_measurements": {"summary": "This method failed its comparison with measurements on such contacts. Against 47 published barriers of cleanly laid contacts on III–V crystals, nearly all pure metals and two on an antimony-covered face, it was 0.30 eV off (root mean square), and 0.19 eV too low on average. The difference between two contacts on one crystal was 0.22 eV off, which is worse than the 0.17 eV of predicting none, though the difference between two semiconductors under one metal did beat that. These compounds, the ordered alloys and interface energies are unchecked. So these values are this method's, and aren't known to be a real contact's.", "properties": {}}, "notes": ["with one cell, the barrier is that of the arrangement found, and another search could give a different one", "every interface is clean and at 0 K; the search lets the outer 3 to 4 Å of each crystal mix, which for a reactive metal can take up most or all of the contact, as that may be only 11 Å thick", "the search is short and can miss the lowest arrangement, and the barriers have no image lowering or band bending", "the k-mesh is shifted to leave out the zone's centre, so states at a band's very edge aren't sampled; a negative barrier means that the Fermi level lies in the band, and its size is rough", "VASP supplied the band edges' small steps from the k-mesh to the true extrema, and the spin–orbit shift", "the comparison with measurements above has no II–VI crystal; in a separate one, electron barriers on ZnS, ZnTe and CdTe were nearly 0.4 eV too low"], "caution": "Some of these results are doubtful; see the notes after them.", "electron_barrier_eV": 0.95, "hole_barrier_eV": 1.01, "hse06_band_gap_eV": 1.96, "interface_energy_J_per_m2": 0.43, "values_are": "means over the cells", "cells_without_a_result": 0, "barrier_standard_error_eV": 0.26, "barrier_standard_error_is": "from the difference between a cell's two interfaces", "chemical_potentials_against_the_elements_eV": {"Zn": -0.57, "Te": -0.57, "Ti": -0.44, "Re": -0.44}, "cells": [{"contact_face": "(100)", "contact_strains_percent": [4.5, -1.5], "area_angstrom2": 79.3, "formula": "Re32Te38Ti39Zn33", "electron_barrier_eV": 0.95, "hole_barrier_eV": 1.01, "interface_energy_J_per_m2": 0.43, "rough_electron_barriers_at_the_semiconductors_upper_and_lower_faces_from_the_field_in_its_middle_eV": [1.2, 0.69], "k_mesh": [4, 2, 1], "largest_force_eV_per_angstrom": 0.096, "relaxation_settled": true, "thickest_mixed_layer_angstrom": 0.2, "contact_atoms": 71, "contact_atoms_over_3.6_angstrom_from_the_semiconductors": 43, "structure_from_the_learned_potential": {"lattice_angstrom": [[0.0, 6.115, 0.0], [-12.971, 0.0, 0.0], [1.52, -2.422, 39.321]], "species": ["Ti", "Ti", "Ti", "Ti", "Ti", "Ti", "Ti", "Ti", "Re", "Re", "Re", "Re", "Re", "Re", "Re", "Re", "Zn", "Ti", "Ti", "Ti", "Ti", "Ti", "Ti", "Ti", "Te", "Te", "Te", "Te", "Te", "Te", "Zn", "Zn", "Zn", "Zn", "Zn", "Zn", "Te", "Te", "Te", "Te", "Te", "Te", "Zn", "Zn", "Zn", "Te", "Te", "Te", "Zn", "Zn", "Zn", "Te", "Te", "Te", "Zn", "Zn", "Zn", "Te", "Te", "Te", "Zn", "Zn", "Zn", "Te", "Te", "Te", "Zn", "Zn", "Zn", "Te", "Te", "Te", "Zn", "Zn", "Zn", "Zn", "Te", "Te", "Te", "Zn", "Zn", "Zn", "Te", "Zn", "Zn", "Te", "Te", "Te", "Zn", "Zn", "Te", "Te", "Te", "Te", "Ti", "Ti", "Ti", "Ti", "Ti", "Ti", "Ti", "Ti", "Re", "Re", "Re", "Re", "Re", "Re", "Re", "Re", "Ti", "Ti", "Ti", "Ti", "Ti", "Ti", "Ti", "Ti", "Re", "Re", "Re", "Re", "Re", "Re", "Re", "Re", "Ti", "Ti", "Ti", "Ti", "Ti", "Ti", "Ti", "Ti", "Re", "Re", "Re", "Re", "Re", "Re", "Re", "Re"], "cartesian_positions_angstrom": [[-1.563, 5.87, -15.962], [-1.522, 2.802, -15.923], [-11.222, 5.86, -15.917], [-11.216, 2.789, -15.895], [-7.971, 5.898, -15.851], [-4.766, 5.891, -15.823], [-7.99, 2.821, -15.828], [-4.762, 2.82, -15.816], [-12.87, 4.324, -14.45], [-12.897, 1.218, -14.39], [-9.616, 4.376, -14.321], [-9.617, 1.264, -14.272], [-3.087, 4.336, -14.263], [-3.102, 1.295, -14.232], [-6.384, 4.366, -14.183], [-6.381, 1.316, -14.178], [-11.322, 2.845, -13.091], [-1.363, 5.772, -12.96], [-1.26, 2.834, -12.926], [-11.373, 5.734, -12.917], [-8.151, 2.911, -12.796], [-4.671, 2.907, -12.776], [-8.119, 5.831, -12.776], [-4.678, 5.802, -12.752], [-10.061, 1.336, -11.305], [-6.403, 1.261, -11.285], [-2.764, 1.264, -11.278], [-12.971, 4.715, -10.078], [-8.541, 4.597, -9.867], [-4.398, 4.561, -9.86], [-10.789, 3.269, -9.563], [-2.153, 3.258, -9.532], [-6.485, 3.124, -9.334], [-0.002, 6.061, -7.621], [-4.291, 6.073, -7.582], [-8.677, 6.086, -7.579], [-10.838, 1.533, -7.575], [-2.134, 1.522, -7.56], [-6.48, 1.414, -7.432], [0.0, 4.586, -5.405], [-8.647, 4.586, -5.405], [-4.324, 4.586, -5.405], [-10.809, 3.057, -5.405], [-6.486, 3.057, -5.405], [-2.162, 3.057, -5.405], [-10.809, 1.529, -3.243], [-6.486, 1.529, -3.243], [-2.162, 1.529, -3.243], [-8.647, 0.0, -3.243], [-4.324, 0.0, -3.243], [0.0, 0.0, -3.243], [-8.647, 4.586, -1.081], [-4.324, 4.586, -1.081], [0.0, 4.586, -1.081], [-6.486, 3.057, -1.081], [-2.162, 3.057, -1.081], [-10.809, 3.057, -1.081], [-6.486, 1.529, 1.081], [-2.162, 1.529, 1.081], [-10.809, 1.529, 1.081], [-4.324, 0.0, 1.081], [0.0, 0.0, 1.081], [-8.647, 0.0, 1.081], [-4.324, 4.586, 3.243], [0.0, 4.586, 3.243], [-8.647, 4.586, 3.243], [-2.162, 3.057, 3.243], [-10.809, 3.057, 3.243], [-6.486, 3.057, 3.243], [-2.162, 1.529, 5.405], [-10.809, 1.529, 5.405], [-6.486, 1.529, 5.405], [0.0, 0.0, 5.405], [-8.647, 0.0, 5.405], [-4.324, 0.0, 5.405], [-6.484, 3.18, 7.4], [0.0, 4.478, 7.548], [-4.296, 4.616, 7.578], [-8.672, 4.619, 7.581], [-10.754, 3.003, 7.632], [-2.214, 2.998, 7.636], [0.002, 0.274, 9.271], [-6.48, 1.845, 9.571], [-4.673, 6.103, 9.728], [-8.287, 6.108, 9.728], [-10.728, 1.441, 9.854], [-2.237, 1.44, 9.861], [-6.473, 5.006, 11.64], [-11.599, 1.947, 12.45], [-1.402, 1.945, 12.482], [-11.171, 4.956, 12.565], [-1.792, 4.959, 12.572], [-8.26, 1.966, 12.702], [-4.702, 1.966, 12.703], [-6.481, 0.338, 14.154], [-6.482, 3.566, 14.17], [-12.964, 0.404, 14.254], [-12.966, 3.435, 14.266], [-9.702, 0.377, 14.365], [-3.262, 0.378, 14.375], [-9.702, 3.487, 14.384], [-3.264, 3.489, 14.39], [-1.627, 1.922, 15.685], [-11.338, 1.92, 15.684], [-8.086, 1.932, 15.707], [-4.878, 1.932, 15.712], [-8.096, 4.993, 15.728], [-4.87, 4.994, 15.732], [-11.366, 4.982, 15.725], [-1.599, 4.984, 15.728], [-6.483, 0.408, 17.29], [-6.483, 3.456, 17.29], [-12.971, 0.399, 17.299], [-12.971, 3.448, 17.301], [-9.726, 0.403, 17.33], [-3.241, 0.405, 17.343], [-9.726, 3.45, 17.335], [-3.242, 3.452, 17.346], [-4.861, 4.984, 18.843], [-1.62, 4.981, 18.836], [-11.353, 4.979, 18.825], [-8.099, 4.982, 18.834], [-4.865, 1.926, 18.84], [-1.624, 1.922, 18.824], [-11.348, 1.92, 18.817], [-8.095, 1.924, 18.832], [-3.248, 3.456, 20.399], [-12.98, 3.451, 20.346], [-9.72, 3.449, 20.366], [-6.472, 3.456, 20.385], [-3.246, 0.397, 20.403], [-12.976, 0.391, 20.353], [-9.719, 0.39, 20.367], [-6.474, 0.399, 20.389], [-4.855, 4.989, 21.965], [-1.642, 4.983, 21.924], [-11.346, 4.971, 21.882], [-8.083, 4.98, 21.92], [-4.854, 1.926, 21.96], [-1.641, 1.918, 21.922], [-11.345, 1.912, 21.875], [-8.084, 1.919, 21.919]]}, "structure_relaxed_in_r2scan": {"lattice_angstrom": [[0.0, 6.115, 0.0], [-12.971, 0.0, 0.0], [1.526, -2.424, 39.291]], "species": ["Ti", "Ti", "Ti", "Ti", "Ti", "Ti", "Ti", "Ti", "Re", "Re", "Re", "Re", "Re", "Re", "Re", "Re", "Zn", "Ti", "Ti", "Ti", "Ti", "Ti", "Ti", "Ti", "Te", "Te", "Te", "Te", "Te", "Te", "Zn", "Zn", "Zn", "Zn", "Zn", "Zn", "Te", "Te", "Te", "Te", "Te", "Te", "Zn", "Zn", "Zn", "Te", "Te", "Te", "Zn", "Zn", "Zn", "Te", "Te", "Te", "Zn", "Zn", "Zn", "Te", "Te", "Te", "Zn", "Zn", "Zn", "Te", "Te", "Te", "Zn", "Zn", "Zn", "Te", "Te", "Te", "Zn", "Zn", "Zn", "Zn", "Te", "Te", "Te", "Zn", "Zn", "Zn", "Te", "Zn", "Zn", "Te", "Te", "Te", "Zn", "Zn", "Te", "Te", "Te", "Te", "Ti", "Ti", "Ti", "Ti", "Ti", "Ti", "Ti", "Ti", "Re", "Re", "Re", "Re", "Re", "Re", "Re", "Re", "Ti", "Ti", "Ti", "Ti", "Ti", "Ti", "Ti", "Ti", "Re", "Re", "Re", "Re", "Re", "Re", "Re", "Re", "Ti", "Ti", "Ti", "Ti", "Ti", "Ti", "Ti", "Ti", "Re", "Re", "Re", "Re", "Re", "Re", "Re", "Re"], "cartesian_positions_angstrom": [[-1.575, 5.876, -15.979], [-1.541, 2.809, -15.963], [-11.214, 5.87, -15.922], [-11.203, 2.791, -15.912], [-7.955, 5.893, -15.86], [-4.768, 5.885, -15.832], [-7.967, 2.814, -15.861], [-4.762, 2.813, -15.839], [-12.847, 4.326, -14.453], [-12.876, 1.242, -14.413], [-9.631, 4.362, -14.333], [-9.62, 1.27, -14.298], [-3.086, 4.335, -14.304], [-3.104, 1.296, -14.277], [-6.37, 4.351, -14.225], [-6.378, 1.302, -14.222], [-11.336, 2.847, -13.038], [-1.378, 5.804, -13.039], [-1.318, 2.843, -13.013], [-11.364, 5.769, -12.954], [-8.124, 2.898, -12.861], [-4.697, 2.888, -12.851], [-8.116, 5.796, -12.835], [-4.686, 5.774, -12.804], [-10.045, 1.349, -11.311], [-6.392, 1.25, -11.316], [-2.742, 1.275, -11.298], [-12.979, 4.712, -10.021], [-8.555, 4.584, -9.814], [-4.39, 4.566, -9.813], [-10.813, 3.264, -9.551], [-2.161, 3.249, -9.518], [-6.483, 3.122, -9.35], [-0.01, 6.056, -7.649], [-4.297, 6.076, -7.607], [-8.675, 6.086, -7.605], [-10.837, 1.525, -7.55], [-2.141, 1.519, -7.529], [-6.483, 1.425, -7.423], [0.0, 4.586, -5.405], [-8.647, 4.586, -5.405], [-4.324, 4.586, -5.405], [-10.809, 3.057, -5.405], [-6.486, 3.057, -5.405], [-2.162, 3.057, -5.405], [-10.809, 1.529, -3.243], [-6.486, 1.529, -3.243], [-2.162, 1.529, -3.243], [-8.647, 0.0, -3.243], [-4.324, 0.0, -3.243], [0.0, 0.0, -3.243], [-8.647, 4.586, -1.081], [-4.324, 4.586, -1.081], [0.0, 4.586, -1.081], [-6.486, 3.057, -1.081], [-2.162, 3.057, -1.081], [-10.809, 3.057, -1.081], [-6.486, 1.529, 1.081], [-2.162, 1.529, 1.081], [-10.809, 1.529, 1.081], [-4.324, 0.0, 1.081], [0.0, 0.0, 1.081], [-8.647, 0.0, 1.081], [-4.324, 4.586, 3.243], [0.0, 4.586, 3.243], [-8.647, 4.586, 3.243], [-2.162, 3.057, 3.243], [-10.809, 3.057, 3.243], [-6.486, 3.057, 3.243], [-2.162, 1.529, 5.405], [-10.809, 1.529, 5.405], [-6.486, 1.529, 5.405], [0.0, 0.0, 5.405], [-8.647, 0.0, 5.405], [-4.324, 0.0, 5.405], [-6.484, 3.196, 7.398], [0.001, 4.474, 7.544], [-4.292, 4.625, 7.57], [-8.676, 4.625, 7.572], [-10.747, 2.995, 7.66], [-2.223, 2.993, 7.662], [0.0, 0.297, 9.25], [-6.481, 1.85, 9.544], [-4.7, 6.099, 9.752], [-8.26, 6.098, 9.753], [-10.728, 1.438, 9.853], [-2.239, 1.44, 9.855], [-6.48, 5.014, 11.617], [-11.574, 1.946, 12.467], [-1.416, 1.947, 12.483], [-11.164, 4.958, 12.596], [-1.804, 4.956, 12.587], [-8.27, 1.963, 12.72], [-4.691, 1.962, 12.725], [-6.479, 0.315, 14.178], [-6.481, 3.58, 14.185], [-12.973, 0.429, 14.291], [-12.968, 3.404, 14.299], [-9.694, 0.379, 14.418], [-3.267, 0.375, 14.425], [-9.694, 3.487, 14.435], [-3.268, 3.488, 14.44], [-1.616, 1.923, 15.716], [-11.351, 1.924, 15.71], [-8.086, 1.934, 15.722], [-4.876, 1.934, 15.728], [-8.086, 4.995, 15.73], [-4.874, 4.994, 15.738], [-11.364, 4.983, 15.728], [-1.601, 4.984, 15.734], [-6.479, 0.411, 17.284], [-6.481, 3.455, 17.278], [-12.97, 0.393, 17.289], [-12.972, 3.453, 17.285], [-9.722, 0.403, 17.331], [-3.241, 0.404, 17.346], [-9.722, 3.453, 17.336], [-3.246, 3.452, 17.348], [-4.858, 4.987, 18.841], [-1.621, 4.98, 18.826], [-11.34, 4.985, 18.806], [-8.098, 4.988, 18.832], [-4.863, 1.929, 18.846], [-1.617, 1.931, 18.817], [-11.341, 1.925, 18.811], [-8.098, 1.926, 18.826], [-3.242, 3.458, 20.388], [-12.978, 3.457, 20.315], [-9.709, 3.453, 20.353], [-6.465, 3.459, 20.356], [-3.239, 0.401, 20.389], [-12.973, 0.393, 20.322], [-9.71, 0.399, 20.359], [-6.467, 0.402, 20.361], [-4.848, 4.985, 21.921], [-1.634, 4.983, 21.875], [-11.332, 4.978, 21.85], [-8.078, 4.984, 21.896], [-4.851, 1.936, 21.916], [-1.628, 1.925, 21.881], [-11.346, 1.922, 21.839], [-8.07, 1.926, 21.891]]}}], "notes_on_the_results": {"notes": ["in cell 1 the two interfaces together are rich in the semiconductor's anions, as the search could choose among a face's endings and add atoms; a real contact with fewer to draw on could have another barrier", "the chemical potentials given are in the middle of the range that the two crystals allow; the search could add or remove atoms at those, as if from a reservoir, and the interface energy includes what that gained; had the two crystals been their only source, with pure elements left over, the same cells would give about 1.0 J/m², or less if those elements reacted in turn", "the calculated gap is 0.2 to 0.4 eV narrower than the measured one"]}, "run_times": ["structure search with the learned potential PET-MAD, 3 runs (93 to 148 atoms): 487 to 745 s each on 16 vCPUs (AMD EPYC).", "r²SCAN relaxation in our DFT code (142 atoms): 503 s on 16 vCPUs (Intel Xeon).", "r²SCAN single point in our DFT code (142 atoms): 863 s on 16 vCPUs (AMD EPYC)."]}